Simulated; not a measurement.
{"formula": "LiTlMgBr4", "space_group": "P2_1/m", "property": "electric field gradients and quadrupole couplings", "method": {"name": "r²SCAN+rVV10", "program": "dft", "known_error": "In our tests on 74 crystals, 83 quadrupole couplings of various elements lay typically 10% from the measured ones, and within 25% four times in five, though small ones can be far off."}, "notes": ["The gradients are for atoms at rest. Vzz is the tensor's principal value of largest size. A coupling is the size of eQVzz/h, for the isotope's tabulated quadrupole moment Q (Stone, IAEA, INDC(NDS)-0833, 2021). A site's number counts its element's sites in the structure's order.", "Spin–orbit coupling is left out, which can move the gradients at and beside Tl. In our tests it moved some heavy elements' by next to nothing, and Bi's in Bi₂Se₃ by over half.", "We haven't compared a gradient at Tl with measurement, so the known error doesn't cover it.", "The remaining notes are on the crystal's structure and ground state.", "Without spin–orbit coupling, the gap in r²SCAN+rVV10 of a halide of Tl or Pb is typically about 10% too narrow.", "With spin–orbit coupling a gap in r²SCAN+rVV10 is usually too narrow, so it needn't be nearer the real one than the gap without."], "structure": {"cell": {"a": 6.544, "b": 7.425, "c": 8.678, "beta": 102.93}, "sites": [["Li", "2e", 0.1937, 0.25, 0.3363], ["Tl", "2e", 0.2947, 0.25, 0.9317], ["Mg", "2e", 0.6999, 0.25, 0.3417], ["Br", "2e", 0.0134, 0.25, 0.5642], ["Br", "2e", 0.871, 0.25, 0.1072], ["Br", "4f", 0.4359, 0.0008, 0.2776]], "relaxed_in": "r²SCAN+rVV10", "starting_structure": "a calculated one from the Alexandria database"}, "values": {"sites": {"Li": {"Vzz_1e21_V_per_m2": -0.054, "asymmetry": 0.22, "isotope": "7Li", "quadrupole_coupling_size_MHz": 0.053, "highest_NQR_line_MHz": 0.026}, "Tl": {"Vzz_1e21_V_per_m2": -6.48, "asymmetry": 0.02}, "Mg": {"Vzz_1e21_V_per_m2": -1.26, "asymmetry": 0.31, "isotope": "25Mg", "quadrupole_coupling_size_MHz": 6.05, "highest_NQR_line_MHz": 1.78}, "Br1": {"Vzz_1e21_V_per_m2": 15.1, "asymmetry": 0.67, "Vzz_axis": "towards a neighbouring Mg", "isotope": "79Br", "quadrupole_coupling_size_MHz": 112, "highest_NQR_line_MHz": 60.3}, "Br2": {"Vzz_1e21_V_per_m2": 9.09, "asymmetry": 0.56, "Vzz_axis": "towards a neighbouring Mg", "isotope": "79Br", "quadrupole_coupling_size_MHz": 67.8, "highest_NQR_line_MHz": 35.6}, "Br3": {"Vzz_1e21_V_per_m2": -7.21, "asymmetry": 0.79, "Vzz_axis": "at 83° to its shortest bond (to Mg)", "isotope": "79Br", "quadrupole_coupling_size_MHz": 53.8, "highest_NQR_line_MHz": 29.6}}}, "ground_state": {"method": "r²SCAN+rVV10", "program": "dft", "energy_above_hull_meV_per_atom": 85, "magnetic_order": "none"}, "notes_on_the_results": {"notes": ["By Löwdin's projections, Br1's p orbital along the axis of Vzz holds 1.81 electrons, and the two across it 1.93 each on average; Br2's p orbital along the axis of Vzz holds 1.83 electrons, and the two across it 1.90 each on average; Br3's p orbital along the axis of Vzz holds 1.89 electrons, and the two across it 1.86 each on average. These counts move charge from anions to cations, so they compare only between sites with like neighbours, and to about 0.03 electron. In our tests an imbalance of under 0.2 electron followed the gradient poorly."]}, "run_times": {"this_property": ["r²SCAN+rVV10 single point with electric field gradients (14 atoms, 90 k-points): 14 s on 16 vCPUs (Intel Xeon).", "r²SCAN+rVV10 single point (14 atoms, 90 k-points): 18 s on 16 vCPUs (Intel Xeon).", "Together these used 8.5 vCPU-minutes."]}}